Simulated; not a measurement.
{"formula": "Ba3Mo2O2(PO4)4", "space_group": "P-1", "property": "infrared spectrum", "method": {"name": "r²SCAN+U (U = 2.7 eV on Mo), from the harmonic vibrations at Γ and the Born charges, with those charges from Berry phases, and with the electronic permittivity in HSE06", "program": "dft", "known_error": "In our tests of r²SCAN on 200 measured infrared and Raman lines of 41 crystals, half of the frequencies were within 1.6% and nine in ten within 7%, soft ones worst, but no intensity was compared with a measurement; none of those tests was on a magnet."}, "notes": ["In our tests HSE06's electronic permittivity was 5% below the measured one in MnO, and 7 to 25% below PBEsol+U's in four oxides.", "By symmetry, the optical modes are 81Ag, seen in Raman spectra alone; and 78Au, seen in infrared spectra alone.", "Only a few kinds of bond are examined in naming a mode's motion, so it may also stretch others.", "The lines are at their harmonic, transverse frequencies. Stability away from Γ wasn't calculated. Intensities are areas, averaged over directions and for a mole of the formula as it's written. A relative one has the largest as 100, and is null where symmetry forbids the line. Only the main shares of the kinetic energy are given.", "The remaining notes are on the crystal's structure and ground state.", "The gap in r²SCAN+U may be too narrow, but a U on Mo or W can also open a gap in a crystal that is really a metal.", "r²SCAN+U can choose the wrong magnetic order, or give one to a crystal that really has none.", "A U can give moments to a compound with one d electron that really has none, as it does the metal SrVO₃, and VO₂, whose ions really pair."], "caution": "Some of these results are doubtful; see the notes after them.", "structure": {"cell": {"a": 4.841, "b": 9.247, "c": 17.949, "alpha": 88.02, "beta": 88.24, "gamma": 78.39}, "sites": [["Ba", "2i", 0.0387, 0.41, 0.3471], ["Ba", "2i", 0.2781, 0.9959, 0.7491], ["Ba", "2i", 0.403, 0.5951, 0.1455], ["Mo", "2i", 0.1947, 0.2351, 0.5525], ["Mo", "2i", 0.3304, 0.7731, 0.9482], ["P", "2i", 0.1305, 0.2635, 0.178], ["P", "2i", 0.1976, 0.1539, 0.9307], ["P", "2i", 0.2595, 0.8595, 0.5651], ["P", "2i", 0.3672, 0.7119, 0.3207], ["O", "2i", -0.006, 0.7995, 0.5426], ["O", "2i", 0.0069, 0.8244, 0.877], ["O", "2i", 0.0193, 0.5768, 0.8125], ["O", "2i", 0.112, 0.8423, 0.0425], ["O", "2i", 0.158, 0.0184, 0.5911], ["O", "2i", 0.1574, 0.176, 0.2522], ["O", "2i", 0.1719, 0.6981, 0.3892], ["O", "2i", 0.192, 0.2334, 0.855], ["O", "2i", 0.2287, 0.412, 0.5342], ["O", "2i", 0.2318, 0.8146, 0.2584], ["O", "2i", 0.2955, 0.5951, 0.963], ["O", "2i", 0.3334, 0.2388, 0.9874], ["O", "2i", 0.3536, 0.9937, 0.9243], ["O", "2i", 0.3763, 0.2252, 0.6537], ["O", "2i", 0.3968, 0.7611, 0.6285], ["O", "2i", 0.438, 0.2664, 0.1481], ["O", "2i", 0.4438, 0.8616, 0.4942], ["O", "2i", 0.4729, 0.5545, 0.2935]], "relaxed_in": "r²SCAN+U (U = 2.7 eV on Mo)", "starting_structure": "a calculated one from the Materials Project"}, "values": {"infrared_active_lines": 78, "strongest_line_cm-1": 1077, "its_intensity_km_per_mol": 2623, "total_intensity_km_per_mol": 23379, "highest_polar_longitudinal_frequency_cm-1": 1173, "lines": [{"frequency_cm-1": 41, "symmetry": "Au", "relative_intensity": 0, "raman_active": false, "kinetic_energy": "Ba 34%, O 30%, Mo 25%"}, {"frequency_cm-1": 41, "symmetry": "Ag", "relative_intensity": null, "raman_active": true, "kinetic_energy": "Ba 73%, O 19%"}, {"frequency_cm-1": 46, "symmetry": "Ag", "relative_intensity": null, "raman_active": true, "kinetic_energy": "Ba 63%, O 23%"}, {"frequency_cm-1": 48, "symmetry": "Au", "relative_intensity": 0, "raman_active": false, "kinetic_energy": "Ba 43%, O 26%, Mo 21%"}, {"frequency_cm-1": 52, "symmetry": "Au", "relative_intensity": 2, "raman_active": false, "kinetic_energy": "Ba 59%, O 26%"}, {"frequency_cm-1": 52, "symmetry": "Ag", "relative_intensity": null, "raman_active": true, "kinetic_energy": "Ba 82%"}, {"frequency_cm-1": 57, "symmetry": "Ag", "relative_intensity": null, "raman_active": true, "kinetic_energy": "Ba 54%, O 29%"}, {"frequency_cm-1": 61, "symmetry": "Ag", "relative_intensity": null, "raman_active": true, "kinetic_energy": "O 42%, Ba 28%, Mo 20%"}, {"frequency_cm-1": 62, "symmetry": "Au", "relative_intensity": 0, "raman_active": false, "kinetic_energy": "Ba 68%, O 17%"}, {"frequency_cm-1": 65, "symmetry": "Ag", "relative_intensity": null, "raman_active": true, "kinetic_energy": "Ba 84%"}, {"frequency_cm-1": 68, "symmetry": "Ag", "relative_intensity": null, "raman_active": true, "kinetic_energy": "Ba 46%, O 37%"}, {"frequency_cm-1": 69, "symmetry": "Au", "relative_intensity": 0, "raman_active": false, "kinetic_energy": "Ba 67%, O 17%"}, {"frequency_cm-1": 73, "symmetry": "Ag", "relative_intensity": null, "raman_active": true, "kinetic_energy": "O 48%, Ba 22%, Mo 19%"}, {"frequency_cm-1": 75, "symmetry": "Au", "relative_intensity": 2, "raman_active": false, "kinetic_energy": "Ba 82%"}, {"frequency_cm-1": 77, "symmetry": "Ag", "relative_intensity": null, "raman_active": true, "kinetic_energy": "Ba 69%"}, {"frequency_cm-1": 80, "symmetry": "Ag", "relative_intensity": null, "raman_active": true, "kinetic_energy": "Ba 45%, O 30%, Mo 19%"}, {"frequency_cm-1": 86, "symmetry": "Ag", "relative_intensity": null, "raman_active": true, "kinetic_energy": "Ba 48%, O 27%, Mo 17%"}, {"frequency_cm-1": 87, "symmetry": "Au", "relative_intensity": 2, "raman_active": false, "kinetic_energy": "O 35%, Mo 28%, Ba 23%"}, {"frequency_cm-1": 89, "symmetry": "Ag", "relative_intensity": null, "raman_active": true, "kinetic_energy": "O 48%, Ba 36%"}, {"frequency_cm-1": 89, "symmetry": "Au", "relative_intensity": 0, "raman_active": false, "kinetic_energy": "Ba 59%, O 29%"}, {"frequency_cm-1": 94, "symmetry": "Au", "relative_intensity": 2, "raman_active": false, "kinetic_energy": "Ba 66%, O 16%"}, {"frequency_cm-1": 96, "symmetry": "Ag", "relative_intensity": null, "raman_active": true, "kinetic_energy": "Ba 55%, O 37%"}, {"frequency_cm-1": 99, "symmetry": "Au", "relative_intensity": 4, "raman_active": false, "kinetic_energy": "Ba 52%, O 33%"}, {"frequency_cm-1": 108, "symmetry": "Ag", "relative_intensity": null, "raman_active": true, "kinetic_energy": "Ba 47%, O 44%"}, {"frequency_cm-1": 112, "symmetry": "Au", "relative_intensity": 0, "raman_active": false, "kinetic_energy": "O 64%, Ba 27%"}, {"frequency_cm-1": 114, "symmetry": "Ag", "relative_intensity": null, "raman_active": true, "kinetic_energy": "O 58%, Ba 27%"}, {"frequency_cm-1": 115, "symmetry": "Au", "relative_intensity": 2, "raman_active": false, "kinetic_energy": "O 75%, Ba 16%"}, {"frequency_cm-1": 119, "symmetry": "Au", "relative_intensity": 6, "raman_active": false, "kinetic_energy": "Ba 50%, O 35%"}, {"frequency_cm-1": 123, "symmetry": "Au", "relative_intensity": 7, "raman_active": false, "kinetic_energy": "O 45%, Ba 43%"}, {"frequency_cm-1": 125, "symmetry": "Ag", "relative_intensity": null, "raman_active": true, "kinetic_energy": "O 73%"}, {"frequency_cm-1": 126, "symmetry": "Au", "relative_intensity": 2, "raman_active": false, "kinetic_energy": "O 74%"}, {"frequency_cm-1": 132, "symmetry": "Ag", "relative_intensity": null, "raman_active": true, "kinetic_energy": "O 55%, Mo 22%"}, {"frequency_cm-1": 139, "symmetry": "Au", "relative_intensity": 2, "raman_active": false, "kinetic_energy": "O 74%"}, {"frequency_cm-1": 142, "symmetry": "Au", "relative_intensity": 3, "raman_active": false, "kinetic_energy": "O 64%, Ba 26%"}, {"frequency_cm-1": 144, "symmetry": "Ag", "relative_intensity": null, "raman_active": true, "kinetic_energy": "O 57%, Ba 21%, P 18%"}, {"frequency_cm-1": 151, "symmetry": "Ag", "relative_intensity": null, "raman_active": true, "kinetic_energy": "O 53%, Mo 25%"}, {"frequency_cm-1": 158, "symmetry": "Au", "relative_intensity": 4, "raman_active": false, "kinetic_energy": "O 77%"}, {"frequency_cm-1": 159, "symmetry": "Ag", "relative_intensity": null, "raman_active": true, "kinetic_energy": "O 65%"}, {"frequency_cm-1": 163, "symmetry": "Au", "relative_intensity": 1, "raman_active": false, "kinetic_energy": "O 79%"}, {"frequency_cm-1": 167, "symmetry": "Ag", "relative_intensity": null, "raman_active": true, "kinetic_energy": "O 77%"}, {"frequency_cm-1": 168, "symmetry": "Au", "relative_intensity": 3, "raman_active": false, "kinetic_energy": "O 82%"}, {"frequency_cm-1": 169, "symmetry": "Ag", "relative_intensity": null, "raman_active": true, "kinetic_energy": "O 81%"}, {"frequency_cm-1": 174, "symmetry": "Au", "relative_intensity": 0, "raman_active": false, "kinetic_energy": "O 84%"}, {"frequency_cm-1": 177, "symmetry": "Ag", "relative_intensity": null, "raman_active": true, "kinetic_energy": "O 75%"}, {"frequency_cm-1": 183, "symmetry": "Ag", "relative_intensity": null, "raman_active": true, "kinetic_energy": "O 73%, Mo 18%"}, {"frequency_cm-1": 183, "symmetry": "Au", "relative_intensity": 1, "raman_active": false, "kinetic_energy": "O 88%"}, {"frequency_cm-1": 185, "symmetry": "Au", "relative_intensity": 6, "raman_active": false, "kinetic_energy": "O 80%"}, {"frequency_cm-1": 186, "symmetry": "Ag", "relative_intensity": null, "raman_active": true, "kinetic_energy": "O 69%, P 16%"}, {"frequency_cm-1": 188, "symmetry": "Ag", "relative_intensity": null, "raman_active": true, "kinetic_energy": "O 74%, P 17%"}, {"frequency_cm-1": 191, "symmetry": "Ag", "relative_intensity": null, "raman_active": true, "kinetic_energy": "O 69%"}, {"frequency_cm-1": 198, "symmetry": "Au", "relative_intensity": 2, "raman_active": false, "kinetic_energy": "O 90%"}, {"frequency_cm-1": 206, "symmetry": "Ag", "relative_intensity": null, "raman_active": true, "kinetic_energy": "O 71%, Mo 18%"}, {"frequency_cm-1": 213, "symmetry": "Au", "relative_intensity": 3, "raman_active": false, "kinetic_energy": "O 67%, Mo 17%, P 15%"}, {"frequency_cm-1": 214, "symmetry": "Au", "relative_intensity": 3, "raman_active": false, "kinetic_energy": "O 84%"}, {"frequency_cm-1": 218, "symmetry": "Ag", "relative_intensity": null, "raman_active": true, "kinetic_energy": "O 73%, Mo 24%"}, {"frequency_cm-1": 223, "symmetry": "Au", "relative_intensity": 0, "raman_active": false, "kinetic_energy": "O 89%"}, {"frequency_cm-1": 231, "symmetry": "Ag", "relative_intensity": null, "raman_active": true, "kinetic_energy": "O 81%"}, {"frequency_cm-1": 231, "symmetry": "Au", "relative_intensity": 3, "raman_active": false, "kinetic_energy": "O 74%, Mo 15%"}, {"frequency_cm-1": 237, "symmetry": "Ag", "relative_intensity": null, "raman_active": true, "kinetic_energy": "O 72%, P 24%"}, {"frequency_cm-1": 242, "symmetry": "Au", "relative_intensity": 10, "raman_active": false, "kinetic_energy": "O 78%, Mo 16%"}, {"frequency_cm-1": 243, "symmetry": "Ag", "relative_intensity": null, "raman_active": true, "kinetic_energy": "O 75%, P 21%"}, {"frequency_cm-1": 247, "symmetry": "Ag", "relative_intensity": null, "raman_active": true, "kinetic_energy": "O 83%"}, {"frequency_cm-1": 251, "symmetry": "Au", "relative_intensity": 0, "raman_active": false, "kinetic_energy": "O 85%"}, {"frequency_cm-1": 258, "symmetry": "Ag", "relative_intensity": null, "raman_active": true, "kinetic_energy": "O 88%"}, {"frequency_cm-1": 268, "symmetry": "Ag", "relative_intensity": null, "raman_active": true, "kinetic_energy": "O 81%"}, {"frequency_cm-1": 269, "symmetry": "Au", "relative_intensity": 10, "raman_active": false, "kinetic_energy": "O 68%, Mo 28%"}, {"frequency_cm-1": 276, "symmetry": "Au", "relative_intensity": 11, "raman_active": false, "kinetic_energy": "O 68%, Mo 20%"}, {"frequency_cm-1": 280, "symmetry": "Au", "relative_intensity": 28, "raman_active": false, "kinetic_energy": "O 48%, Mo 45%"}, {"frequency_cm-1": 280, "symmetry": "Ag", "relative_intensity": null, "raman_active": true, "kinetic_energy": "O 89%"}, {"frequency_cm-1": 282, "symmetry": "Ag", "relative_intensity": null, "raman_active": true, "kinetic_energy": "O 69%, Mo 24%"}, {"frequency_cm-1": 283, "symmetry": "Ag", "relative_intensity": null, "raman_active": true, "kinetic_energy": "O 71%, Mo 24%"}, {"frequency_cm-1": 284, "symmetry": "Au", "relative_intensity": 4, "raman_active": false, "kinetic_energy": "O 85%"}, {"frequency_cm-1": 290, "symmetry": "Ag", "relative_intensity": null, "raman_active": true, "kinetic_energy": "O 66%, Mo 29%"}, {"frequency_cm-1": 294, "symmetry": "Au", "relative_intensity": 13, "raman_active": false, "kinetic_energy": "O 66%, Mo 25%"}, {"frequency_cm-1": 302, "symmetry": "Au", "relative_intensity": 3, "raman_active": false, "kinetic_energy": "O 82%"}, {"frequency_cm-1": 313, "symmetry": "Au", "relative_intensity": 1, "raman_active": false, "kinetic_energy": "O 79%"}, {"frequency_cm-1": 323, "symmetry": "Au", "relative_intensity": 2, "raman_active": false, "kinetic_energy": "O 85%"}, {"frequency_cm-1": 331, "symmetry": "Ag", "relative_intensity": null, "raman_active": true, "kinetic_energy": "O 74%"}, {"frequency_cm-1": 344, "symmetry": "Ag", "relative_intensity": null, "raman_active": true, "kinetic_energy": "O 74%"}, {"frequency_cm-1": 361, "symmetry": "Au", "relative_intensity": 23, "raman_active": false, "kinetic_energy": "O 62%, Mo 33%"}, {"frequency_cm-1": 363, "symmetry": "Ag", "relative_intensity": null, "raman_active": true, "kinetic_energy": "O 65%, Mo 28%"}, {"frequency_cm-1": 373, "symmetry": "Ag", "relative_intensity": null, "raman_active": true, "kinetic_energy": "O 70%, Mo 25%"}, {"frequency_cm-1": 385, "symmetry": "Au", "relative_intensity": 2, "raman_active": false, "kinetic_energy": "O 73%, Mo 21%"}, {"frequency_cm-1": 398, "symmetry": "Au", "relative_intensity": 4, "raman_active": false, "kinetic_energy": "O 96%"}, {"frequency_cm-1": 409, "symmetry": "Ag", "relative_intensity": null, "raman_active": true, "kinetic_energy": "O 97%"}, {"frequency_cm-1": 409, "symmetry": "Au", "relative_intensity": 0, "raman_active": false, "kinetic_energy": "O 98%"}, {"frequency_cm-1": 413, "symmetry": "Ag", "relative_intensity": null, "raman_active": true, "kinetic_energy": "O 96%"}, {"frequency_cm-1": 414, "symmetry": "Au", "relative_intensity": 3, "raman_active": false, "kinetic_energy": "O 94%"}, {"frequency_cm-1": 421, "symmetry": "Ag", "relative_intensity": null, "raman_active": true, "kinetic_energy": "O 97%"}, {"frequency_cm-1": 427, "symmetry": "Ag", "relative_intensity": null, "raman_active": true, "kinetic_energy": "O 94%"}, {"frequency_cm-1": 428, "symmetry": "Au", "relative_intensity": 5, "raman_active": false, "kinetic_energy": "O 92%"}, {"frequency_cm-1": 433, "symmetry": "Ag", "relative_intensity": null, "raman_active": true, "kinetic_energy": "O 97%"}, {"frequency_cm-1": 435, "symmetry": "Au", "relative_intensity": 0, "raman_active": false, "kinetic_energy": "O 96%"}, {"frequency_cm-1": 444, "symmetry": "Au", "relative_intensity": 7, "raman_active": false, "kinetic_energy": "O 79%"}, {"frequency_cm-1": 452, "symmetry": "Ag", "relative_intensity": null, "raman_active": true, "kinetic_energy": "O 85%"}, {"frequency_cm-1": 464, "symmetry": "Au", "relative_intensity": 4, "raman_active": false, "kinetic_energy": "O 89%"}, {"frequency_cm-1": 465, "symmetry": "Ag", "relative_intensity": null, "raman_active": true, "kinetic_energy": "O 90%"}, {"frequency_cm-1": 473, "symmetry": "Ag", "relative_intensity": null, "raman_active": true, "kinetic_energy": "O 93%"}, {"frequency_cm-1": 480, "symmetry": "Au", "relative_intensity": 5, "raman_active": false, "kinetic_energy": "O 84%"}, {"frequency_cm-1": 520, "symmetry": "Au", "relative_intensity": 5, "raman_active": false, "kinetic_energy": "O 75%, P 23%"}, {"frequency_cm-1": 521, "symmetry": "Au", "relative_intensity": 0, "raman_active": false, "kinetic_energy": "O 74%, P 25%"}, {"frequency_cm-1": 523, "symmetry": "Ag", "relative_intensity": null, "raman_active": true, "kinetic_energy": "O 74%, P 25%"}, {"frequency_cm-1": 525, "symmetry": "Au", "relative_intensity": 10, "raman_active": false, "kinetic_energy": "O 74%, P 26%"}, {"frequency_cm-1": 530, "symmetry": "Ag", "relative_intensity": null, "raman_active": true, "kinetic_energy": "O 76%, P 23%"}, {"frequency_cm-1": 538, "symmetry": "Au", "relative_intensity": 5, "raman_active": false, "kinetic_energy": "O 79%, P 20%"}, {"frequency_cm-1": 540, "symmetry": "Ag", "relative_intensity": null, "raman_active": true, "kinetic_energy": "O 81%, P 19%"}, {"frequency_cm-1": 546, "symmetry": "Ag", "relative_intensity": null, "raman_active": true, "kinetic_energy": "O 72%, P 25%"}, {"frequency_cm-1": 561, "symmetry": "Ag", "relative_intensity": null, "raman_active": true, "kinetic_energy": "O 70%, P 29%"}, {"frequency_cm-1": 561, "symmetry": "Au", "relative_intensity": 4, "raman_active": false, "kinetic_energy": "O 68%, P 29%"}, {"frequency_cm-1": 569, "symmetry": "Ag", "relative_intensity": null, "raman_active": true, "kinetic_energy": "O 67%, P 31%"}, {"frequency_cm-1": 571, "symmetry": "Au", "relative_intensity": 3, "raman_active": false, "kinetic_energy": "O 65%, P 32%"}, {"frequency_cm-1": 573, "symmetry": "Ag", "relative_intensity": null, "raman_active": true, "kinetic_energy": "O 66%, P 31%"}, {"frequency_cm-1": 576, "symmetry": "Au", "relative_intensity": 2, "raman_active": false, "kinetic_energy": "O 66%, P 31%"}, {"frequency_cm-1": 601, "symmetry": "Au", "relative_intensity": 4, "raman_active": false, "kinetic_energy": "O 63%, P 34%"}, {"frequency_cm-1": 601, "symmetry": "Ag", "relative_intensity": null, "raman_active": true, "kinetic_energy": "O 67%, P 30%"}, {"frequency_cm-1": 622, "symmetry": "Ag", "relative_intensity": null, "raman_active": true, "kinetic_energy": "O 67%, P 32%"}, {"frequency_cm-1": 628, "symmetry": "Au", "relative_intensity": 6, "raman_active": false, "kinetic_energy": "O 67%, P 29%"}, {"frequency_cm-1": 631, "symmetry": "Au", "relative_intensity": 4, "raman_active": false, "kinetic_energy": "O 69%, P 29%"}, {"frequency_cm-1": 637, "symmetry": "Au", "relative_intensity": 0, "raman_active": false, "kinetic_energy": "O 70%, P 30%"}, {"frequency_cm-1": 638, "symmetry": "Ag", "relative_intensity": null, "raman_active": true, "kinetic_energy": "O 69%, P 26%"}, {"frequency_cm-1": 647, "symmetry": "Ag", "relative_intensity": null, "raman_active": true, "kinetic_energy": "O 74%, P 26%"}, {"frequency_cm-1": 650, "symmetry": "Ag", "relative_intensity": null, "raman_active": true, "kinetic_energy": "O 69%, P 26%"}, {"frequency_cm-1": 651, "symmetry": "Au", "relative_intensity": 11, "raman_active": false, "kinetic_energy": "O 70%, P 25%"}, {"frequency_cm-1": 905, "symmetry": "Au", "relative_intensity": 64, "raman_active": false, "kinetic_energy": "O 81%"}, {"frequency_cm-1": 908, "symmetry": "Au", "relative_intensity": 49, "raman_active": false, "kinetic_energy": "O 83%"}, {"frequency_cm-1": 920, "symmetry": "Ag", "relative_intensity": null, "raman_active": true, "kinetic_energy": "O 68%, P 31%", "motion": "stretches P–O"}, {"frequency_cm-1": 920, "symmetry": "Au", "relative_intensity": 77, "raman_active": false, "kinetic_energy": "O 68%, P 31%", "motion": "stretches P–O"}, {"frequency_cm-1": 923, "symmetry": "Ag", "relative_intensity": null, "raman_active": true, "kinetic_energy": "O 69%, P 30%", "motion": "stretches P–O"}, {"frequency_cm-1": 927, "symmetry": "Au", "relative_intensity": 96, "raman_active": false, "kinetic_energy": "O 71%, P 27%", "motion": "stretches P–O"}, {"frequency_cm-1": 942, "symmetry": "Ag", "relative_intensity": null, "raman_active": true, "kinetic_energy": "O 82%"}, {"frequency_cm-1": 947, "symmetry": "Ag", "relative_intensity": null, "raman_active": true, "kinetic_energy": "O 78%"}, {"frequency_cm-1": 954, "symmetry": "Ag", "relative_intensity": null, "raman_active": true, "kinetic_energy": "O 74%, P 24%", "motion": "stretches P–O"}, {"frequency_cm-1": 955, "symmetry": "Au", "relative_intensity": 7, "raman_active": false, "kinetic_energy": "O 75%, P 25%", "motion": "stretches P–O"}, {"frequency_cm-1": 965, "symmetry": "Ag", "relative_intensity": null, "raman_active": true, "kinetic_energy": "O 69%, P 31%", "motion": "stretches P–O"}, {"frequency_cm-1": 965, "symmetry": "Au", "relative_intensity": 19, "raman_active": false, "kinetic_energy": "O 70%, P 29%", "motion": "stretches P–O"}, {"frequency_cm-1": 977, "symmetry": "Au", "relative_intensity": 18, "raman_active": false, "kinetic_energy": "O 93%", "motion": "stretches P–O"}, {"frequency_cm-1": 978, "symmetry": "Ag", "relative_intensity": null, "raman_active": true, "kinetic_energy": "O 96%", "motion": "stretches P–O"}, {"frequency_cm-1": 993, "symmetry": "Ag", "relative_intensity": null, "raman_active": true, "kinetic_energy": "O 92%", "motion": "stretches P–O"}, {"frequency_cm-1": 994, "symmetry": "Au", "relative_intensity": 24, "raman_active": false, "kinetic_energy": "O 91%", "motion": "stretches P–O"}, {"frequency_cm-1": 1003, "symmetry": "Au", "relative_intensity": 41, "raman_active": false, "kinetic_energy": "O 89%", "motion": "stretches P–O"}, {"frequency_cm-1": 1007, "symmetry": "Ag", "relative_intensity": null, "raman_active": true, "kinetic_energy": "O 86%", "motion": "stretches P–O"}, {"frequency_cm-1": 1008, "symmetry": "Au", "relative_intensity": 6, "raman_active": false, "kinetic_energy": "O 93%", "motion": "stretches P–O"}, {"frequency_cm-1": 1012, "symmetry": "Ag", "relative_intensity": null, "raman_active": true, "kinetic_energy": "O 86%", "motion": "stretches P–O"}, {"frequency_cm-1": 1019, "symmetry": "Au", "relative_intensity": 90, "raman_active": false, "kinetic_energy": "O 71%, P 29%", "motion": "stretches P–O"}, {"frequency_cm-1": 1019, "symmetry": "Ag", "relative_intensity": null, "raman_active": true, "kinetic_energy": "O 68%, P 31%", "motion": "stretches P–O"}, {"frequency_cm-1": 1034, "symmetry": "Ag", "relative_intensity": null, "raman_active": true, "kinetic_energy": "O 72%, P 26%", "motion": "stretches P–O"}, {"frequency_cm-1": 1040, "symmetry": "Au", "relative_intensity": 10, "raman_active": false, "kinetic_energy": "O 60%, P 40%", "motion": "stretches P–O"}, {"frequency_cm-1": 1044, "symmetry": "Ag", "relative_intensity": null, "raman_active": true, "kinetic_energy": "O 64%, P 36%", "motion": "stretches P–O"}, {"frequency_cm-1": 1054, "symmetry": "Ag", "relative_intensity": null, "raman_active": true, "kinetic_energy": "O 59%, P 40%", "motion": "stretches P–O"}, {"frequency_cm-1": 1077, "symmetry": "Au", "relative_intensity": 100, "raman_active": false, "kinetic_energy": "O 57%, P 43%", "motion": "stretches P–O"}, {"frequency_cm-1": 1110, "symmetry": "Ag", "relative_intensity": null, "raman_active": true, "kinetic_energy": "O 56%, P 44%", "motion": "stretches P–O"}, {"frequency_cm-1": 1111, "symmetry": "Au", "relative_intensity": 7, "raman_active": false, "kinetic_energy": "O 58%, P 41%", "motion": "stretches P–O"}, {"frequency_cm-1": 1118, "symmetry": "Au", "relative_intensity": 8, "raman_active": false, "kinetic_energy": "O 58%, P 42%", "motion": "stretches P–O"}, {"frequency_cm-1": 1125, "symmetry": "Ag", "relative_intensity": null, "raman_active": true, "kinetic_energy": "O 56%, P 43%", "motion": "stretches P–O"}, {"frequency_cm-1": 1138, "symmetry": "Au", "relative_intensity": 7, "raman_active": false, "kinetic_energy": "O 60%, P 39%", "motion": "stretches P–O"}, {"frequency_cm-1": 1144, "symmetry": "Ag", "relative_intensity": null, "raman_active": true, "kinetic_energy": "O 60%, P 40%", "motion": "stretches P–O"}, {"frequency_cm-1": 1146, "symmetry": "Au", "relative_intensity": 8, "raman_active": false, "kinetic_energy": "O 64%, P 36%", "motion": "stretches P–O"}, {"frequency_cm-1": 1152, "symmetry": "Au", "relative_intensity": 4, "raman_active": false, "kinetic_energy": "O 61%, P 39%", "motion": "stretches P–O"}, {"frequency_cm-1": 1153, "symmetry": "Ag", "relative_intensity": null, "raman_active": true, "kinetic_energy": "O 59%, P 40%", "motion": "stretches P–O"}]}, "ground_state": {"method": "r²SCAN+U", "program": "dft", "energy_above_hull_meV_per_atom": 0, "magnetic_order": "ferromagnetic", "kind_of_order_is_decided_in_this_method": false}, "notes_on_the_results": {"notes": ["The second strongest line, at 927 cm⁻¹, is 96% as strong as the strongest, so a small error could make them change places.", "The Born charges, as means over directions and each element's atoms, are 2.76 for Ba, 5.20 for Mo, 3.88 for P and −1.90 for O. A line's dipole needn't follow from the mean Born charges, since their principal values run from 2.91 to 4.52 for P and from −3.98 to −0.82 for O.", "The remaining notes are on the crystal's structure and ground state.", "The magnetic order is undecided, since the lowest states are too close to rank with confidence."]}, "run_times": {"this_property": ["r²SCAN+U finite-difference Γ-point phonons with their ground state (54 atoms, 24 k-points, spin-polarised): 2.1 h on 16 vCPUs (Intel Xeon).", "r²SCAN+U single point with Berry-phase polarisation, 163 runs (54 atoms, 48 k-points, spin-polarised): 88 s to 5.3 min each on 16 vCPUs, summing to 6.6 h.", "HSE06 single point (54 atoms, 8 k-points, spin-polarised): 31 min on 16 vCPUs (Intel Xeon).", "HSE06 DFPT permittivity and Born charges with their ground state (54 atoms, 8 k-points, further k-points of its own for the field's response, spin-polarised): 36 min on 32 vCPUs (Intel Xeon).", "Together these used 166 vCPU-hours."]}}